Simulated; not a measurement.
{"fragment": "O", "formula": "O", "face": "Ir(111)", "about": "Part of a network of reactions for the thermal atomic layer deposition of Ir on itself. The slab was cut from the crystal at rev-vdW-DF2's lattice (a = 3.859 Å), and is 11.1 Å thick, with its lowest 67% of atoms held. In rev-vdW-DF2's tests of this slab with Cl, CO and an adatom, a finer k-mesh than the energies' moved an energy of adsorption by up to 0.02 eV (1.0%), a wider cell (where the site was the same) by 0.05 eV (2.3%), and more held layers by 0.06 eV (2.9%), where the percentages are of those energies' mean size.", "method": "Plane-wave PAW DFT. rev-vdW-DF2 made the structures and vibrations, from starts that learned potentials proposed, and r²SCAN+rVV10, optB88-vdW and RPBE are single points on those structures. optB88-vdW is close kin to rev-vdW-DF2, so their agreement shows little, and RPBE has no dispersion, so it binds large fragments too weakly. A star marks what is adsorbed. Each fragment is alone in its cell on a clean face, where a film that grows is crowded and rough. Energies are electronic, with no zero-point energy unless they say so. The slab is Ir96, with its lowest 64 atoms held, in a cell of 1.03 nm² by 25 Å, with a dipole correction. Its k-mesh is 2×2 shifted for structures and 3×3 shifted for energies, which are extrapolated from a Gaussian smearing of 0.2 eV. Each energy had a search for lower electronic states. rev-vdW-DF2's also tested for a magnet, and the other methods have spin only where it found one. Free molecules and solids were relaxed in rev-vdW-DF2 too, in cells and meshes of their own, and each method has one cutoff for them and the slab. Atoms count as bonded within 1.22 times the sum of their covalent radii plus 0.1 Å, and hollows of different stacking aren't told apart. Wavenumbers are with the slab held still, so by the reduced mass the stretch of a bond to one of its atoms is too low, by up to about half where that atom is much the lighter.", "search": "The learned potential PET-MAD relaxed 32 starts, which were made by docking it at random sites. Another learned potential relaxed 48 more starts. DFT relaxed 2 of the proposed structures.", "known_errors": ["Against 9 binding energies of H, O and small molecules on Ru, Rh and Ir, derived from measurements, the mean absolute error was 0.33 eV (29% of the mean size) in rev-vdW-DF2, 0.49 (43%) in r²SCAN+rVV10, 0.33 (29%) in optB88-vdW and 0.29 (25%) in RPBE. In rev-vdW-DF2, all of them were too strong. RPBE's error is mostly that of NH₃ and two alkanes, which it binds too weakly or not at all. In rev-vdW-DF2, 7 differences between them of over 0.2 eV (0.61 on average) were 25% off, and 100% had the right sign. So rev-vdW-DF2 missed our pass mark (0.2 eV and 25%, with differences under 50% off and 85% right in sign). Trends between faces are barely tested. No measured case had a halogen, a precursor or a large ligand, or was on Mo or a compound.", "A random 75 early fragments were searched again, about three times as hard and from another seed. In rev-vdW-DF2 that found a state over 0.1 eV lower (3% of a mean formation energy) in 6 of them, by at most 0.8 eV. The larger ones among them had had about 50 to 65 starts on PET-MAD, where later ones have 112."], "formation_energy_eV": {"reaction": "H2O(g) → O* + H2(g)", "rev-vdW-DF2": 0.44, "r²SCAN+rVV10": 0.42, "optB88-vdW": 0.4, "RPBE": 0.85, "range": "0.45 eV, 85% of their mean size (0.04 eV without RPBE)", "signs": "agree"}, "in_rev-vdW-DF2": {"bonded": "O to 3 Ir", "bonds_to_the_slab_Å": {"O1–Ir(s)": [2.05, 2.05, 2.05]}, "bader_charge_e": -0.77, "work_function_eV": {"clean": 5.75, "with_it": 5.81}, "d_band_centre_of_the_bonded_atoms_when_clean_eV": -2.13, "largest_move_of_a_slab_atom_Å": 0.09, "wavenumbers_cm-1": "342 345 492", "poses_and_their_eV_above_it_on_the_structures_mesh": [["O to 3 Ir", 0.0], ["O to 3 Ir", 0.15]], "structure_Å": "O1 0.00 0.00 1.33; Ir(s) 1.40 0.80 0.07; Ir(s) 0.01 -1.61 0.07; Ir(s) -1.40 0.81 0.08"}, "run_times": ["a search for a fragment's poses with the learned potential PET-MAD (97 atoms): 48 s on 16 vCPUs (AMD EPYC).", "relaxations with a learned potential, and not DFT (97 atoms): 2 s on one shared H100.", "rev-vdW-DF2 relaxation of a slab, 3 runs (96 to 97 atoms): 58 to 65 s each on 16 vCPUs (AMD EPYC).", "rev-vdW-DF2 single point on a slab, with a search for lower electronic states, 3 runs (96 to 97 atoms): 31 to 486 s each on 16 vCPUs (AMD EPYC).", "r²SCAN+rVV10 single point on a slab, with a search for lower electronic states, 2 runs (96 to 97 atoms): 200 to 341 s each on 16 vCPUs (AMD EPYC).", "optB88-vdW single point on a slab, with a search for lower electronic states, 2 runs (96 to 97 atoms): 49 to 68 s each on 16 vCPUs (AMD EPYC).", "RPBE single point on a slab, with a search for lower electronic states, 2 runs (96 to 97 atoms): 50 to 59 s each on 16 vCPUs (AMD EPYC).", "rev-vdW-DF2 force constants of an adsorbate by finite differences in the DFT code (97 atoms): 146 s on 16 vCPUs (AMD EPYC)."]}